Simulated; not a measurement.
{"formula": "Y2Fe17C3", "space_group": "R-3m", "property": "magnetic moments under pressure", "method": {"name": "r²SCAN, from cells of slightly less and more volume with the shape and atoms relaxed, at 0 K", "program": "dft", "known_error": "In our tests of r²SCAN on three strongly magnetic metals, the net moment's fall with pressure was within 12% of the measured one in two of them, but three times too small in YFe₂, and in 29 crystals whose d ln m/d ln V was 1 or more, another meta-GGA found no magnetic order in half, and typically differed by a factor of two in the rest."}, "notes": ["The remaining notes are on the crystal's structure and ground state.", "r²SCAN puts the magnetic metals Cr, Fe and Co too low in energy beside many of their compounds, so one that has been made can seem unstable, most of all where that element is among its competing phases.", "r²SCAN can give a metal moments that are too large, or that the real one lacks, and can choose the wrong order."], "structure": {"cell": {"a": 8.713, "c": 12.534}, "sites": [["Y", "6c", 0, 0, 0.3419], ["Fe", "6c", 0, 0, 0.0961], ["Fe", "9d", 0.5, 0, 0.5], ["Fe", "18f", 0.2835, 0, 0], ["Fe", "18h", 0.1626, 0.8374, 0.1795], ["C", "9e", 0.5, 0, 0]], "relaxed_in": "r²SCAN", "starting_structure": "a calculated one from the Materials Project"}, "values": {"log_moment_slope_with_log_volume": 0.7, "hydrostatic_bulk_modulus_GPa": 152}, "ground_state": {"method": "r²SCAN", "program": "dft", "energy_above_hull_meV_per_atom": 49, "magnetic_order": "ferromagnetic"}, "notes_on_the_results": {"notes": ["With 2% less and more volume (steps of 0.02 in ln V), and the shape and atoms relaxed, in the same magnetic order, the pressure changes by +3.17 and −2.92 GPa, which is a bulk modulus of 152 GPa. Each 1% of volume changes a by 0.36% and c by 0.28%.", "The integral of the spin density's size, which is 2.26 μB per atom, changes by −1.43% when squeezed and by +1.38% when stretched, so d ln m/d ln V is 0.70. The net moment changes by −0.540 and +0.488 μB per formula unit."]}, "run_times": {"this_property": ["r²SCAN relaxation in a fixed cell, 5 runs (22 atoms, 400 k-points, spin-polarised): from 55 s (3 steps) to 2.7 min (5 steps) on 16 vCPUs (AMD EPYC), summing to 8.6 min."]}}